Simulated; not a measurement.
{"formula": "BaAgInF6", "space_group": "P312", "property": "band gap", "method": {"name": "HSE06, without phonons or spin–orbit coupling, but for the values that name the coupling", "program": "dft", "known_error": "In our tests on ten ionic halides to which it gave 4 to 6 eV, HSE06 was 1.1 to 2.6 eV narrower than the measured band gap."}, "notes": ["HSE06's band edges were sought on its k-mesh, at points where the ground state's bands lie at or near their edges, and where its own levels pointed to a narrower gap. So a place that symmetry doesn't fix is usually taken from those bands, and is only rough.", "Coordinates of k are in the reciprocal axes of the conventional cell."], "values": {"band_gap_eV": 4.41, "gap_type": "indirect, but nearly direct", "valence_top_at": "near k = (0.66, −0.32, 0.16)", "conduction_bottom_at": "Γ", "least_direct_gap_eV": 4.44, "least_direct_gap_at": "Γ", "band_gap_with_spin_orbit_eV": 4.32}, "structure": {"cell": {"a": 5.957, "c": 5.416}, "sites": [["Ag", "1a", 0, 0, 0], ["Ba", "1d", "1/3", "2/3", 0.5], ["In", "1e", "2/3", "1/3", 0], ["F", "6l", 0.3793, 0.0431, 0.7828]], "relaxed_in": "r²SCAN", "starting_structure": "a calculated one from the Alexandria database"}, "ground_state": {"method": "r²SCAN", "program": "dft", "energy_above_hull_meV_per_atom": 64, "band_gap_eV": 2.9, "magnetic_order": "none"}, "notes_on_the_results": {"notes": ["The gap with spin–orbit coupling is HSE06's, less the 0.09 eV that the coupling takes from the gap in r²SCAN on this structure."]}, "run_times": {"this_property": ["HSE06 single point with band energies (9 atoms, 80 k-points, bands at 4 k-points): 40 s on 16 vCPUs (AMD EPYC).", "r²SCAN+SOC single point with band energies (9 atoms, 80 k-points, with a search for the band edges over many further k-points): 25 s on 16 vCPUs (AMD EPYC).", "Together these used 17 vCPU-minutes.", "Of these, the runs added for a study of the band edges with spin–orbit coupling (methods run: r²SCAN+SOC) used 6.7 vCPU-minutes.", "A calculation may also rest on runs that weren't added for it."]}}